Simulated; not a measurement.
{"formula": "Li3SbO4", "space_group": "P2/c", "property": "point defect", "of": {"defect": "Cl on O's site", "site": ["O", "4g", 0.255, 0.1386, 0.0227]}, "method": {"name": "r²SCAN supercell at one k-point, searched from several starting structures in PBEsol, corrected for its size, and set against HSE06's band edges", "program": "VASP 6.6.1, with our DFT code for the band edges and the permittivity, and pydefect 0.10.1 for the correction"}, "notes": ["Charges from +1 to −1 were calculated, in a supercell of 96 atoms whose images lie 9.9 Å apart. There, at one mean-value k-point, away from Γ, VASP relaxed twelve defect structures with PBEsol, and then, with r²SCAN, the best at each charge that the defect held. A relaxation stops, often at its first step in the second functional, once it is predicted to gain under 4 meV more in the first or 8 meV in the second, and that gain is counted. One that runs out of steps may have up to 50 meV left. The size correction (after Kumagai and Oba) uses a static permittivity of 11.6 to 14.1 by axis. Of two sites it is on the one that is lowest at a charge of +1, by 0.80 eV in PBEsol. Its other charges were started only there, and on another site its levels may differ.", "The remaining notes are on the crystal's structure and ground state.", "The gap in r²SCAN is typically 20 to 30% too narrow, by our tests."], "caution": "Some of these results are doubtful; see the notes after them.", "structure": {"cell": {"a": 5.113, "b": 6.079, "c": 5.113, "beta": 108.54}, "sites": [["Li", "2e", 0, 0.0709, 0.25], ["Li", "2e", 0, 0.6469, 0.25], ["Li", "2f", 0.5, 0.8891, 0.25], ["Sb", "2f", 0.5, 0.3555, 0.25], ["O", "4g", 0.255, 0.1386, 0.0227], ["O", "4g", 0.2762, 0.3977, 0.5061]], "relaxed_in": "r²SCAN", "starting_structure": "a measured one from the Crystallography Open Database"}, "values": {"host_band_gap_eV": 5.15, "stable_charges": null, "transition_levels": [{"charges": "+1/0", "above_valence_band_eV": null, "below_conduction_band_eV": null}, {"charges": "0/-1", "above_valence_band_eV": null, "below_conduction_band_eV": null}], "formation_energy_with_fermi_level_at_valence_band_top_eV": {"+1": -1.21, "0": null, "-1": 7.31}, "formation_energy_with_fermi_level_in_mid_gap_eV": 1.37, "growth_for_these_energies": {"favours_the_defect": "most", "chemical_potentials_from_elements_at_0_K_eV": {"Cl": -1.82, "O": -2.27}, "in_equilibrium_with": ["solid LiCl from the Materials Project", "solid LiSbO₂ from the Materials Project"]}, "unpaired_electrons": {"+1": 0, "0": 1, "-1": 0}}, "ground_state": {"method": "r²SCAN", "program": "our DFT code", "energy_above_hull_meV_per_atom": 0, "magnetic_order": "none"}, "notes_on_the_results": {"notes": ["Aligned by the mean electrostatic potential, HSE06's valence-band top lies 0.82 eV below r²SCAN's, and its conduction-band bottom 0.29 eV above r²SCAN's, whose gap is 4.03 eV with the supercell's settings. These values leave out spin–orbit coupling, which hardly changes the ground state's gap. Unless it is said below, a deep level stays put while those edges move, so its depth changes by that edge's shift.", "The charges' crossing (+1/−1) lies 4.26 eV above the valence-band top.", "At a charge of +1, it has 5 Li at 2.28 to 2.41 Å and 1 Sb at 2.40 Å, where O had 1 Sb at 1.93 Å and 5 Li at 2.03 to 2.16 Å. At a charge of −1, it has 5 Li at 2.15 to 2.39 Å and 1 Sb at 2.68 Å, where O had 1 Sb at 1.93 Å and 5 Li at 2.03 to 2.16 Å, and lies 0.6 Å off the site. At a charge of 0 the defect has the localised electron. 33% of its orbital is on one Sb, with 43% in all on four O and 12% on one Cl nearby. The Sb's 5 bonds to O, of 1.92 to 2.02 Å, lengthen by between 0.05 and 0.21 Å, and its bond to Cl, of 2.40 Å, lengthens by 0.17 Å.", "The following capture's numbers are only for information, and aren't settled, since the energy of one of its two charges isn't. At a charge of 0 the defect can capture a hole from the valence-band top, which frees 3.73 eV. The atoms then move, by 1.9 amu^½ Å in mass-weighted distance, and give 1.53 eV to phonons, so the emission peaks at 2.21 eV. Of that relaxation, 0.43 eV is the correction for the cell's size, mostly for the ions' polarisation beyond it. The motion and its forces are only those within the cell. By the forces that set off that motion, the phonons' mean energy is 65 meV, and so the Huang–Rhys factor is 24. That makes the band 0.74 eV wide at half its height in the cold, and 0.80 eV at 300 K. The two states' parabolas cross 0.80 eV up, which is the classical barrier to capture without light. Any error in HSE06's gap passes into these energies.", "At a charge of 0 the electron is loosely trapped. In our tests such ones came out up to 1.1 eV deeper than in HSE06, so that charge's energy and levels aren't settled.", "These numbers aren't settled, and are only for information. The charges that came out stable are +1, 0 and −1. With the Fermi level at the valence-band top, the formation energy came out at 2.53 eV at a charge of 0. A localised carrier's energy is from an orbital of the distorted cell without it, and moves with its band edge from r²SCAN to HSE06. Counted from the valence-band top, the runs put the level (+1/0) at 3.73 eV and the level (0/−1) at 4.78 eV.", "Cl₂ and O₂ are taken as no richer than at 1000 K and 1 bar, and all else is at 0 K. With the Fermi level less than 1.21 eV above the valence-band top its energy is below zero, so it would form until it had pushed the Fermi level back.", "Only the nearest neighbours are listed, so longer bonds may be left out. HSE06 often makes so wide a gap too narrow, by a few tenths of an eV or, in the widest, by over 2 eV, so levels may lie further from one edge or both than is given, and one just inside the true gap may be missed. The edges' error also passes into the formation energies of charged states, and of those with a shallow or localised carrier."], "on_the_method": {"known_error": "Twenty donors' levels were 0.15 eV from measured ones on average, but the seven deeper than 0.1 eV were 0.4 off and the worst 1.4; formation energies were 0.5 eV off for Schottky and Frenkel pairs, nearly all in halides, and a like calculation of neutral oxygen vacancies was 0.8 eV off."}}, "run_times": {"this_property": ["Our DFT code, r²SCAN single point (16 atoms, 60 k-points): 8 s on 4 vCPUs (Intel Xeon 6975P-C).", "Our DFT code, HSE06 single point with band energies (16 atoms, 45 k-points, bands at 2 k-points): 59 s on 16 vCPUs (Intel Xeon).", "Our DFT code, r²SCAN single point with band energies (16 atoms, 126 k-points, bands at 4 k-points): 13 s on 4 vCPUs (Intel Xeon 6975P-C).", "Our DFT code, r²SCAN DFPT Γ-point phonons, permittivity and Born charges with their ground state (16 atoms, 60 k-points, further k-points of its own for the field's response): 26 s on 16 vCPUs (AMD EPYC).", "pydefect, finite-size charge corrections, 14 runs: 2 to 4 s each on 4 vCPUs (AMD EPYC), summing to 36 s.", "Its runs, timed or not, include those on the perfect crystal, and any on an element, but not those behind its hull of competing phases."]}}